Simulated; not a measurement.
{"formula": "CeBr3", "space_group": "Cmcm", "property": "effective masses", "method": {"name": "r²SCAN+rVV10 without spin–orbit coupling or phonons, as the bare bands' conductivity masses, averaged over each edge's carriers at 300 K", "program": "The DFT code and BoltzTraP2 26.3.1"}, "notes": ["The layers lie in the ac plane.", "A carrier's mass is the harmonic mean over directions.", "The distance to the next band is the least at one k-point, among the states within 0.1 eV of the edge.", "The moments are held in their order, which a real crystal may have lost at 300 K. Another order, even of nearly the same energy, can halve or double a heavy mass.", "Values are capped at 50 mₑ. A heavier mass is only rough, and the interpolation's noise can make it far too light.", "Coordinates of k are in the reciprocal axes of the conventional cell.", "The remaining notes are on the crystal's structure and ground state.", "r²SCAN leaves the 4f electron of trivalent Ce at the Fermi level, which can make an insulator a metal. A partly filled 4f shell has several states in r²SCAN, and a calculation can end in one that is up to 0.1 eV per atom above the lowest.", "r²SCAN+rVV10 can choose the wrong magnetic order, or give one to a crystal that really has none."], "caution": "Some of these results are doubtful; see the notes after them.", "values": {"electron_mass_mₑ": "over 50", "electron_masses_by_direction_mₑ": {"along a": 32, "along c": "over 50", "along b": "over 50"}, "electron_mass_within_layers_mₑ": "over 50", "electron_density_of_states_mass_mₑ": 46, "effective_density_of_conduction_states_at_300_K_per_cm3": 7.7e+21, "conduction_bottom_at": "near k = (0.43, 1, 0)", "distance_to_the_next_conduction_band_of_its_spin_eV": 0.0, "hole_mass_mₑ": "over 50", "hole_masses_by_direction_mₑ": {"along a": 47, "along c": "over 50", "along b": "over 50"}, "hole_mass_within_layers_mₑ": "over 50", "hole_density_of_states_mass_mₑ": 22, "effective_density_of_valence_states_at_300_K_per_cm3": 2.6e+21, "valence_top_at": "Γ", "distance_to_the_next_valence_band_of_its_spin_eV": 1.25}, "structure": {"cell": {"a": 4.154, "b": 12.59, "c": 9.207}, "sites": [["Ce", "4c", 0, 0.2433, 0.25], ["Br", "4c", 0, 0.5785, 0.25], ["Br", "8f", 0, 0.1438, 0.564]], "relaxed_in": "r²SCAN+rVV10", "starting_structure": "a calculated one from the Open Quantum Materials Database"}, "ground_state": {"method": "r²SCAN+rVV10", "program": "dft", "energy_above_hull_meV_per_atom": 8, "magnetic_order": "antiferromagnetic", "kind_of_order_is_decided_in_this_method": false}, "notes_on_the_results": {"notes": ["Electrons, whose edge lies at a point near k = (0.43, 1, 0): 31.5 mₑ along a, 240 along c and 540 along b, with a harmonic mean of 79. Within the layers the mass runs from 31.5 mₑ along a to 240 along c, with a harmonic mean of 56, or 38.6 with the heavier counted as 50. Their density-of-states mass, with all bands and valleys, is 45.7 mₑ. At the edge's own wavevector, the next band of its spin lies 0.01 eV higher. Among the states within 0.1 eV of the edge, that vertical distance falls to zero.", "Holes, whose edge lies at Γ: 46.8 mₑ along a, 330 along c and 490 along b, with a harmonic mean of 110. Within the layers the mass runs from 46.8 mₑ along a to 330 along c, with a harmonic mean of 82, or 48.3 with the heavier counted as 50. Their density-of-states mass, with all bands and valleys, is 22.3 mₑ. At the edge's own wavevector, the next band of its spin lies 1.25 eV lower. Among the states within 0.1 eV of the edge, that vertical distance is no smaller.", "HSE06 puts the conduction bottom at zone-boundary point k = (0, 1, 0), so the electrons' masses may differ from these.", "The gap of these bands, 1.02 eV, is well under HSE06's, 3.60, so their edges may be other states than the real ones, or have other shapes.", "The conduction band may be cerium's 4f, which r²SCAN misplaces.", "A check of the slopes at some points suggests that the interpolation makes the electrons about 9% too heavy.", "The remaining notes are on the crystal's structure and ground state.", "The crystal lies 8 meV per atom above another structure of this formula, one from the Materials Project in space group P6_3/m.", "The magnetic order is undecided, since the states that were compared may fill their orbitals differently.", "Relaxing the crystal in its magnetic order failed or led to another order, so its structure is not its own minimum.", "Beside the open 4f shell of trivalent Ce, the gap in r²SCAN+rVV10 usually opens at the 4f levels, and one of this size was typically a third of HSE06's in our tests."], "on_the_method": {"known_error": "We have no test on magnets or on bands as narrow as its electrons' and holes', whose masses depend strongly on the functional, and whose real carriers often hop as small polarons."}}, "run_times": {"this_property": ["r²SCAN+rVV10 single point with band energies, 5 runs (8 atoms, 162 k-points, spin-polarised): from 73 s (bands at 52 k-points) to 2.4 min (bands at 320 k-points) on 16 vCPUs (Intel Xeon), summing to 8.3 min.", "r²SCAN+rVV10 single point with band energies (8 atoms, 162 k-points, bands at 1 k-point, spin-polarised): 5.5 min on 4 vCPUs (Intel Xeon).", "BoltzTraP2, band interpolation and Boltzmann transport (8 atoms, 8 bands, 52 irreducible k-points): 5 s on 4 vCPUs (AMD EPYC).", "Together these used 2.6 vCPU-hours."]}}